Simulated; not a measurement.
{"conductor": "CoSi2 (fluorite)", "grain_boundary": "asymmetric 61.9° boundary (1 -5 5)/(-7 -1 1) (Σ17)", "guest": "O", "series": ["One O atom in each repeat of the asymmetric 61.9° boundary (1 -5 5)/(-7 -1 1) (Σ17) of CoSi2 (fluorite)"], "method_of_the_energies": "Plane-wave PAW DFT in our DFT code, at 0 K, without vibrations or spin–orbit coupling. The periodic cell has 236 atoms, and two boundaries about 15 Å apart, which an inversion makes alike. r²SCAN relaxed its atoms (to 0.015 eV/Å, on a coarser mesh, and without the program's test for saddles) and its third vector. The energies are single points on a mesh of 20 k-points in the whole zone, in a single layer along the normal, with a Gaussian smearing of 0.15 eV extrapolated to none, and with the search for lower electronic states on. Those in PBEsol and RPBE are on r²SCAN's structures, scaled evenly to each method's own bulk volume. The plane waves fade out smoothly around 540 eV in r²SCAN, 510 eV in PBEsol and 510 eV in RPBE. The segregation energy is the cost of moving the guest to the boundary from the perfect crystal, so a negative one favours the boundary. In the perfect crystal the guest is taken as an added atom, and has the lowest of 3 forms that r²SCAN relaxed, in holes that a learned potential proposed, or from starts based on forms that our separate searches had found in other cells. That cell is fixed, and has 144 sites and 80 k-points. Any of the host's formula units that are gained or lost count at the bulk's energy. The clean boundary has the same cutoffs and k-points.", "method_of_the_resistance": "Landauer transmission at zero bias between two semi-infinite perfect crystals, from plane-wave PAW DFT in our DFT code, in r²SCAN, PBEsol and LAK (the meta-GGA of Lebeda, Aschebrock and Kümmel), all on one structure. The junction's potential comes from a slab of 358 atoms, with about 15 Å or more of each crystal, k-points that span 38 Å or more, a Gaussian smearing of 0.1 eV and no search for lower electronic states. Each crystal's potential comes from a bulk run of its own. The plane waves fade out smoothly around 540 eV in r²SCAN, 510 eV in PBEsol and 570 eV in LAK. The conductance per area, G, is averaged over the electrons' energies at 300 K, with the atoms at rest, and is summed over 58 inequivalent k-points in r²SCAN, on a fixed mesh of 14×8. With G₁ and G₂ the perfect crystals' ballistic conductances, the specific resistance is 1/G − (1/G₁ + 1/G₂)/2, a formula that takes the arriving electrons' directions to be randomised. 1 fΩ m² is 10⁻¹⁵ Ω m². The junction is one boundary of the periodic cell, cut midway to the next on each side, and not relaxed again. The program's second, refined self-consistent run was left out.", "structure_found_by": "The clean boundary is the lowest that r²SCAN relaxed after a search on learned potentials. The learned potential PET-MAD relaxed one O atom in each of 222 of the boundary's holes, which gave 77 unlike sites that lie within 4 Å of its plane and beside a disturbed atom. This series takes that potential's three lowest, and others spread evenly over its ranks. This one was number 26 from the lowest, and r²SCAN relaxed it, with no annealing. The guests repeat with the cell.", "tests": "For three lone O and C atoms at such boundaries in Ru and Cu, finer meshes at the boundary changed the segregation energy by at most 0.025 eV (2.5%). A finer sum over k-points, with 15 Å of each crystal in place of 11, changed the added resistance by at most 3% of itself. Thicker grains weren't tested with a guest. Without one, grains about 1.7 times as thick changed the resistance by 7% in MoSi2, by 4% in Cu and by under 2% in seven other conductors. On 15 ordered grain boundaries in 11 conductors, 25 Å of each crystal in the slab changed the resistance by at most 0.5%. As a second code, SIESTA with TBtrans repeated 21 of our smaller general boundaries and faults in PBEsol, on the same structures and by the same formula. Of those, 9 had guests, and all were drawn at random. Our DFT code's whole resistance differed from SIESTA's by a median 0.9%, and by at most 19%.", "lab_check": "We found no usable measurement of what a known amount of an impurity adds to a boundary's resistance. On elemental metals' clean boundaries this method missed its lab check, as in earlier studies, since real polycrystals resisted up to several times as much. These energies haven't been compared with measurements.", "geometry": {"chosen": "At random, from the boundaries with unlike planes on the two sides that fit a small periodic cell, are turned by over 15° and lie over 10° from a symmetric one, leaving out those near Σ3 to Σ11. It stands for a general boundary, but isn't a draw from a real film's.", "lower grain": {"plane": "(1 -5 5)", "along_x": "[0 -1 -1]"}, "upper grain": {"plane": "(-7 -1 1)", "along_x": "[0 -1 -1]"}, "disorientation_deg": 61.9, "that_smallest_equivalent_rotation's_axis_from_the_boundary's_normal_deg": 37, "sigma": 17, "largest_strain_of_either_grain_in_the_plane_percent": 0.0, "r²SCAN_lattice_constants_A": [5.316, 5.316, 5.316]}, "doubts": ["Some of these results are doubtful; see the notes after them."], "guests_per_nm2": 0.99, "segregation_energy_eV": {"r²SCAN": -0.06, "PBEsol": -0.13, "RPBE": -0.1}, "resistance": {"r²SCAN": {"specific_resistance_fOhm_m2": 3.03, "conductance_per_fOhm_m2": 0.2332, "perfect_crystal's_ballistic_conductance_per_fOhm_m2": {"lower grain": 0.8, "upper grain": 0.792}, "percent_of_channels_reflected": {"lower grain": 70.9, "upper grain": 70.6}, "percent_that_must_reflect_for_want_of_a_channel_at_the_same_wavevector_of_this_cell": {"lower grain": 6.0, "upper grain": 5.0}, "change_in_the_resistance_on_every_other_k_point_percent": 0.6}, "PBEsol": {"specific_resistance_fOhm_m2": 2.91, "conductance_per_fOhm_m2": 0.2405, "perfect_crystal's_ballistic_conductance_per_fOhm_m2": {"lower grain": 0.806, "upper grain": 0.801}, "percent_of_channels_reflected": {"lower grain": 70.2, "upper grain": 70.0}, "percent_that_must_reflect_for_want_of_a_channel_at_the_same_wavevector_of_this_cell": {"lower grain": 6.0, "upper grain": 5.0}, "change_in_the_resistance_on_every_other_k_point_percent": 0.7}, "LAK": {"specific_resistance_fOhm_m2": 3.16, "conductance_per_fOhm_m2": 0.2257, "perfect_crystal's_ballistic_conductance_per_fOhm_m2": {"lower grain": 0.796, "upper grain": 0.784}, "percent_of_channels_reflected": {"lower grain": 71.6, "upper grain": 71.2}, "percent_that_must_reflect_for_want_of_a_channel_at_the_same_wavevector_of_this_cell": {"lower grain": 6.0, "upper grain": 5.0}, "change_in_the_resistance_on_every_other_k_point_percent": 0.4}}, "its_range_across_methods_as_percent_of_their_mean": 8.3, "resistivity_that_one_such_boundary_across_a_line_every_10_nm_would_add_uOhm_cm": {"r²SCAN": 30.3, "PBEsol": 29.1, "LAK": 31.6}, "the_clean_boundary": {"r²SCAN_energy_J_m2": 1.13, "specific_resistance_fOhm_m2": {"r²SCAN": 2.97, "PBEsol": 2.86, "LAK": 3.09}}, "added_resistance": {"fOhm_m2": {"r²SCAN": 0.06, "PBEsol": 0.05, "LAK": 0.08}, "as_percent_of_the_clean": {"r²SCAN": 2.2, "PBEsol": 1.9, "LAK": 2.4}, "agreement": "Every method has the resistance rise.", "fOhm_m2_on_every_other_k_point": {"r²SCAN": 0.03, "PBEsol": 0.02, "LAK": 0.05}}, "the_boundary": {"about": "In r²SCAN, against the perfect crystal with as many atoms. An atom is disturbed if its dozen or so nearest neighbours lie, as a root mean square, over 0.23 Å from their places on either side, where one of the wrong element counts as missing. Those counts, the distances and the holes are of the host's atoms alone. A guest's neighbours reach to 1.25 times its shortest bond to another element, allowing for the atoms' sizes.", "guests": [{"height_over_the_boundary's_plane_A": -3.4, "neighbours_A": [["Si", 1.73], ["Si", 1.8], ["Co", 1.93], ["Si", 2.07]], "Voronoi_volume_A3": 10.3}], "the_guest_in_the_bulk": {"sort": "an added atom, 1.0 Å from a site of Co, which leaves 1 Co over 1 Å from any site", "neighbours_A": [["Si", 1.73], ["Si", 1.73]], "Voronoi_volume_A3": 12.9}, "farthest_that_a_host_atom_moved_A": 0.64, "with_the_guests": {"repeat's_area_A2": 100.9, "excess_volume_A3_per_A2": 0.21, "disturbed_atoms_per_nm2": 72.4, "thickness_of_their_layer_A": 9.8, "change_in_pairs_within_2.48_A_per_nm2": {"Si–Si": 12.9, "Si–Co": -18.8, "Co–Co": 0.0}, "shortest_distances_A": {"Si–Si": {"here": 2.29, "in_the_bulk": 2.66}, "Si–Co": {"here": 2.16, "in_the_bulk": 2.3}, "Co–Co": {"here": 2.56, "in_the_bulk": 3.76}}, "roomiest_hole's_distance_to_its_atoms_A": {"here": 2.3, "in_the_bulk": 2.3}}, "clean": {"repeat's_area_A2": 100.9, "excess_volume_A3_per_A2": 0.18, "disturbed_atoms_per_nm2": 66.4, "thickness_of_their_layer_A": 9.1, "change_in_pairs_within_2.48_A_per_nm2": {"Si–Si": 5.9, "Si–Co": -12.9, "Co–Co": 0.0}, "shortest_distances_A": {"Si–Si": {"here": 2.29, "in_the_bulk": 2.66}, "Si–Co": {"here": 2.17, "in_the_bulk": 2.3}, "Co–Co": {"here": 2.54, "in_the_bulk": 3.76}}, "roomiest_hole's_distance_to_its_atoms_A": {"here": 2.3, "in_the_bulk": 2.3}}}, "structure": {"repeat_in_the_plane_A": [[7.5173, 0.0, 0.0], [1.8793, 13.4211, 0.0]], "lower_crystal": {"fills_the_heights_below_A": 0.0, "vectors_A": [[-3.7586, 0.0, 0.0], [-1.8793, -13.4211, 0.0], [0.0, 5.2632, 0.7443]], "atoms_A": [["Co", 7.517, 10.79, -0.372], ["Si", 5.638, 12.105, -0.186], ["Si", 1.879, 14.737, 0.186]]}, "atoms_between_A": [["Si", 3.761, 1.349, 0.193], ["Si", 7.55, 1.295, 0.247], ["Co", 5.687, 2.709, 0.378], ["Co", 1.883, 2.677, 0.429], ["Si", 3.764, 3.988, 0.719], ["Si", 7.544, 4.03, 0.746], ["Co", 1.71, 7.743, 0.904], ["Si", 3.704, 6.529, 0.953], ["Co", 5.517, 7.939, 1.057], ["Si", 7.325, 6.563, 1.112], ["Si", 3.569, 9.062, 1.151], ["Si", 7.424, 9.21, 1.228], ["Si", 3.845, 11.875, 1.537], ["Si", 7.565, 11.768, 1.643], ["Co", 5.762, 13.205, 1.837], ["Co", 1.955, 13.004, 1.927], ["Si", 5.736, 1.05, 2.002], ["Si", 1.922, 1.014, 2.036], ["Si", 5.593, 3.697, 2.47], ["Si", 1.834, 3.709, 2.489], ["Si", 1.754, 8.919, 2.817], ["Si", 1.788, 6.412, 2.822], ["O", 4.605, 10.913, 2.856], ["Co", 3.694, 5.13, 2.862], ["Si", 5.542, 6.492, 2.873], ["Co", 7.416, 5.11, 2.899], ["Si", 5.545, 9.066, 2.918], ["Co", 7.492, 10.125, 3.538], ["Si", 5.924, 11.755, 3.587], ["Si", 1.85, 11.487, 3.652], ["Co", 3.498, 9.72, 3.885], ["Si", 3.697, 0.732, 3.919], ["Si", 7.474, 0.655, 3.955], ["Co", 5.592, 1.978, 4.074], ["Co", 1.822, 1.986, 4.101], ["Si", 3.71, 3.266, 4.191], ["Si", 7.462, 3.242, 4.207], ["Si", 3.666, 6.697, 4.547], ["Si", 7.433, 6.677, 4.57], ["Co", 1.782, 7.955, 4.791], ["Co", 5.544, 7.985, 4.811], ["Si", 7.491, 11.322, 5.48], ["Si", 3.64, 11.317, 5.54], ["Co", 3.693, 4.846, 5.757], ["Co", 7.431, 4.831, 5.766], ["Co", 5.554, 12.543, 5.782], ["Si", 5.564, 0.536, 5.801], ["Si", 5.565, 3.533, 5.807], ["Si", 1.81, 3.544, 5.835], ["Si", 1.808, 0.562, 5.842], ["Co", 1.804, 12.598, 5.903], ["Si", 7.443, 8.915, 6.031], ["Si", 3.642, 8.901, 6.072], ["Si", 5.56, 6.12, 6.193], ["Si", 1.795, 6.112, 6.21], ["Si", 5.602, 10.533, 6.932], ["Si", 1.831, 10.527, 6.99], ["Co", 5.553, 8.363, 7.347], ["Co", 1.773, 8.33, 7.394], ["Si", 3.694, 0.63, 7.612], ["Si", 7.415, 0.64, 7.646], ["Si", 5.545, 2.375, 7.779], ["Si", 1.795, 2.434, 7.871], ["Si", 3.651, 4.491, 7.989], ["Si", 7.444, 4.489, 7.995], ["Co", 5.55, 12.045, 8.496], ["Co", 1.795, 12.05, 8.527], ["Si", 5.551, 6.401, 8.588], ["Si", 1.787, 6.284, 8.618], ["Si", 3.666, 8.113, 8.835], ["Si", 7.424, 8.118, 8.84], ["Co", 3.696, 2.392, 9.066], ["Co", 7.403, 2.391, 9.067], ["Si", 5.547, 9.874, 9.306], ["Si", 1.784, 9.876, 9.336], ["Co", 5.549, 4.167, 9.482], ["Si", 7.424, 11.77, 9.729], ["Si", 3.676, 11.768, 9.737], ["Co", 3.701, 5.959, 9.804], ["Co", 7.396, 5.961, 9.81], ["Si", 3.673, 0.219, 10.136], ["Si", 7.427, 0.221, 10.155], ["Si", 1.791, 2.046, 10.458], ["Si", 5.549, 1.961, 10.479], ["Co", 3.668, 9.605, 10.579], ["Co", 7.426, 9.607, 10.586], ["Si", 3.591, 3.882, 10.847], ["Si", 7.507, 3.882, 10.848], ["Si", 1.789, 5.727, 11.179], ["Si", 5.547, 5.8, 11.241], ["Co", 3.675, 13.382, 11.397], ["Co", 7.424, 13.345, 11.421], ["Si", 3.669, 7.539, 11.551], ["Si", 7.425, 7.539, 11.554], ["Si", 5.545, 9.397, 11.922], ["Si", 1.792, 9.394, 11.925], ["Co", 5.549, 3.637, 12.031], ["Co", 1.791, 3.61, 12.134], ["Si", 3.672, 11.229, 12.27], ["Si", 7.43, 11.209, 12.282], ["Si", 9.314, 13.08, 12.703], ["Si", 5.543, 13.082, 12.704], ["Co", 1.789, 7.285, 12.844], ["Co", 5.545, 7.315, 12.883], ["Si", 5.551, 1.531, 13.061], ["Si", 1.795, 1.516, 13.083], ["Si", 7.41, 3.347, 13.413], ["Si", 3.687, 3.349, 13.415], ["Co", 1.799, 10.97, 13.588], ["Co", 5.544, 10.973, 13.591], ["Si", 5.548, 5.19, 13.779], ["Si", 1.792, 5.188, 13.799], ["Si", 7.432, 7.037, 14.172], ["Si", 3.662, 7.038, 14.175], ["Co", 7.418, 1.255, 14.365], ["Co", 3.688, 1.256, 14.37], ["Si", 1.796, 8.867, 14.536], ["Si", 5.549, 8.884, 14.559]], "upper_crystal": {"fills_the_heights_above_A": 14.727, "vectors_A": [[-3.7586, 0.0, 0.0], [1.8794, -13.4211, 0.0], [0.0, 3.6842, 0.7443]], "atoms_A": [["Co", 5.551, 9.925, 18.821], ["Si", 3.672, 10.189, 17.519], ["Si", -0.087, 10.715, 14.913]]}}, "notes_on_the_results": {"doubts": ["Atoms in the middle between the two boundaries lie up to 0.3 Å from the crystal's sites, so the junction is strained where it meets the perfect crystals, and a longer cell may give other values.", "The disturbed atoms spread over 10 Å, which leaves on average only 5 Å of undisturbed crystal between one boundary and the next, so thicker grains may give other values.", "In r²SCAN, PBEsol and LAK: a crystal's potential in the slab strays from its bulk's by over 0.15 eV somewhere, so the slab may be too short."]}, "run_times": ["relaxations of the guest in the boundary's holes, on the learned potential PET-MAD (236 atoms): 1,407 s on 32 vCPUs (Intel Xeon).", "r²SCAN relaxation of the boundary with its guest, in our DFT code (236 atoms): 228 s on 16 vCPUs (AMD EPYC).", "r²SCAN single points of the grains' perfect crystals, in our DFT code (3 atoms): 8 s on one H200.", "r²SCAN relaxation of the clean boundary, in our DFT code (234 atoms): 9 s on one H200.", "relaxations of the guest in the perfect crystal's holes, on the learned potential PET-MAD (145 atoms): 245 s on 32 vCPUs (AMD EPYC).", "r²SCAN relaxation of the guest in the perfect crystal, in our DFT code, 2 runs (145 atoms): 10 to 15 s each on one H200.", "r²SCAN relaxation of the guest in the perfect crystal, in our DFT code (145 atoms): 12 s on one H100.", "r²SCAN single point of the perfect supercell, in our DFT code, 2 runs (144 atoms): 8 to 59 s each on one H200.", "r²SCAN single point of the guest in the perfect crystal, in our DFT code (145 atoms): 60 s on one H200.", "r²SCAN single point of the guest in the perfect crystal, in our DFT code, 2 runs (145 atoms): 66 to 74 s each on one H100.", "PBEsol relaxation of the bulk, in our DFT code (3 atoms): 7 s on 16 vCPUs (AMD EPYC).", "PBEsol single point of the guest in the perfect crystal, in our DFT code (145 atoms): 47 s on one H100.", "PBEsol single point of the perfect supercell, in our DFT code (144 atoms): 26 s on one H200.", "RPBE relaxation of the bulk, in our DFT code (3 atoms): 10 s on 16 vCPUs (AMD EPYC).", "RPBE single point of the guest in the perfect crystal, in our DFT code (145 atoms): 46 s on one H100.", "RPBE single point of the perfect supercell, in our DFT code (144 atoms): 36 s on one H200.", "r²SCAN single point of the bicrystal with its guests, in our DFT code (236 atoms): 808 s on 32 vCPUs (AMD EPYC).", "r²SCAN single points of the grains' perfect crystals, in our DFT code (3 atoms): 17 s on one H100.", "PBEsol single point of the bicrystal with its guests, in our DFT code (236 atoms): 746 s on 32 vCPUs (AMD EPYC 9755).", "PBEsol single points of the grains' perfect crystals, in our DFT code (3 atoms): 12 s on one H100.", "RPBE single point of the bicrystal with its guests, in our DFT code (236 atoms): 2,140 s on 32 vCPUs (Intel Xeon).", "RPBE single points of the grains' perfect crystals, in our DFT code (3 atoms): 12 s on one H100.", "r²SCAN single point of the bicrystal, in our DFT code (234 atoms): 55 s on one H100.", "PBEsol single point of the bicrystal, in our DFT code (234 atoms): 28 s on one H100.", "RPBE single point of the bicrystal, in our DFT code (234 atoms): 45 s on one H100.", "r²SCAN transmission in our DFT code, 2 runs (357 to 358 atoms): 184 to 193 s each on one H100.", "PBEsol transmission in our DFT code, 2 runs (357 to 358 atoms): 170 to 174 s each on one H100.", "LAK transmission in our DFT code, 2 runs (357 to 358 atoms): 189 to 200 s each on one H100.", "r²SCAN relaxation of the boundary with its guests taken out again, in our DFT code (234 atoms): 197 s on 16 vCPUs (AMD EPYC)."]}